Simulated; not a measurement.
{"formula": "Sr2PtHfO6", "space_group": "P2_1/c", "property": "band gap under pressure", "method": {"name": "r²SCAN, from cells of slightly less and more volume with the shape and atoms relaxed, at 0 K", "program": "dft", "known_error": "In our tests of r²SCAN on nine mostly stiff crystals without moments, the gap's dE/d ln V was on average 1.0 eV from the measured one and its dE/dP 7 meV per GPa, though a soft crystal's error per GPa can be many times that."}, "notes": ["The slopes leave out spin–orbit coupling, which can change them.", "The remaining notes are on the crystal's structure and ground state.", "In our tests on compounds of Rh, Ir, Pd, Pt or Au with oxygen or a halogen, the gap in r²SCAN was typically 30 to 50% narrower than HSE06's, which may itself be too wide."], "structure": {"cell": {"a": 5.694, "b": 5.668, "c": 9.832, "beta": 125.3}, "sites": [["Sr", "4e", 0.2453, 0.0197, 0.749], ["Pt", "2a", 0, 0, 0], ["Hf", "2d", 0.5, 0, 0.5], ["O", "4e", 0.1914, 0.2265, 0.4705], ["O", "4e", 0.2428, 0.7209, 0.4697], ["O", "4e", 0.3043, 0.007, 0.2471]], "relaxed_in": "r²SCAN", "starting_structure": "a guess, made by putting other elements into another crystal's structure, and relaxing or resizing it with learned potentials"}, "values": {"gap_slope_with_pressure_meV_per_GPa": 22.3, "gap_slope_with_log_volume_eV": -4.03, "least_direct_gap_slope_with_log_volume_eV": -4.01, "hydrostatic_bulk_modulus_GPa": 181}, "ground_state": {"method": "r²SCAN", "program": "dft", "energy_above_hull_meV_per_atom": 0, "band_gap_eV": 2.21, "band_gap_with_spin_orbit_eV": 2.11, "magnetic_order": "none"}, "notes_on_the_results": {"notes": ["With 2% less and more volume (steps of 0.02 in ln V), and the shape and atoms relaxed, the pressure changes by +3.77 and −3.46 GPa, which is a bulk modulus of 181 GPa. Each 1% of volume changes a by 0.29%, b by 0.36% and c by 0.33%, and the angles too.", "The r²SCAN gap changes by +81 meV when squeezed and by −80 meV when stretched, so dE/d ln V is −4.03 eV and dE/dP is 22.3 meV per GPa.", "The gap stays direct, so the least direct gap has nearly the same slope."]}, "run_times": {"this_property": ["r²SCAN relaxation in a fixed cell, 7 runs (20 atoms, 150 k-points): from 16 s (2 steps) to 36 s (4 steps) on 16 vCPUs (AMD EPYC), summing to 2.8 min.", "r²SCAN single point with band energies, 3 runs (20 atoms, 36 k-points, bands at 58 k-points): 10 to 15 s each on 16 vCPUs (AMD EPYC), summing to 36 s.", "Together these used 55 vCPU-minutes."]}}